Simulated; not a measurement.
{"formula": "Mo2Ni6Cu", "space_group": "P4_2/mnm", "property": "electric field gradients and quadrupole couplings", "method": {"name": "r²SCAN", "program": "our DFT code", "known_error": "In our tests on 74 crystals, 83 quadrupole couplings of various elements lay typically 10% from the measured ones, and within 25% four times in five, though small ones can be far off."}, "notes": ["The gradients are for atoms at rest. Vzz is the tensor's principal value of largest size. A coupling is the size of eQVzz/h, for the isotope's tabulated quadrupole moment Q (Stone, IAEA, INDC(NDS)-0833, 2021). A site's number counts its element's sites in the structure's order."], "caution": "Some of these results are doubtful; see the notes after them.", "values": {"sites": {"Mo": {"Vzz_1e21_V_per_m2": -3.29, "asymmetry": 0.15, "isotope": "95Mo", "quadrupole_coupling_size_MHz": 1.75, "highest_NQR_line_MHz": 0.522}, "Ni1": {"Vzz_1e21_V_per_m2": -2.17, "asymmetry": 0.94, "isotope": "61Ni", "quadrupole_coupling_size_MHz": 8.48, "highest_NQR_line_MHz": 4.83}, "Ni2": {"Vzz_1e21_V_per_m2": -1.63, "asymmetry": 0.45, "isotope": "61Ni", "quadrupole_coupling_size_MHz": 6.37, "highest_NQR_line_MHz": 3.29}, "Cu": {"Vzz_1e21_V_per_m2": 0.7, "asymmetry": 0.23, "Vzz_axis": "at right angles to c", "isotope": "63Cu", "quadrupole_coupling_size_MHz": 3.73, "highest_NQR_line_MHz": 1.88}}}, "structure": {"cell": {"a": 7.643, "c": 3.567}, "sites": [["Mo", "4f", 0.3229, 0.3229, 0], ["Ni", "4g", 0.3384, 0.6616, 0], ["Ni", "8i", 0.0037, 0.6686, 0], ["Cu", "2a", 0, 0, 0]], "relaxed_in": "r²SCAN", "starting_structure": "a calculated one from the Alexandria database"}, "ground_state": {"method": "r²SCAN", "program": "our DFT code", "energy_above_hull_meV_per_atom": 49, "magnetic_order": "none"}, "notes_on_the_results": {"notes": ["By Löwdin's projections, Cu's d orbitals hold 9.67 electrons, and dxy + dx²−y² − (dxz + dyz)/2 − dz² is +0.02, with z along the axis of Vzz. These counts move charge from anions to cations, so they compare only between sites with like neighbours, and to about 0.03 electron. A positive imbalance makes Vzz more positive, but uneven p orbitals, which aren't counted, often outweigh it.", "The gradient at Ni1 and Ni2 is less sure than the known error says. In our repeats of gradients over 0.3 × 10²¹ V/m² that passed our other checks, our DFT code's and VASP's sizes differed by over a quarter at 17 of 48 sites of Ni and 12 of 44 of Ir, against 4% of all others.", "At Mo, Ni1 and Ni2, a coarser mesh of k-points may change the gradient by up to a quarter, or by 0.04 × 10²¹ V/m² where it is small.", "Where the asymmetry is near 1, Vzz's sign and axis say little."]}, "run_times": {"this_property": ["Our DFT code, r²SCAN single point with electric field gradients (18 atoms, 882 k-points): 29 s on 16 vCPUs (Intel Xeon).", "Our DFT code, r²SCAN single point with electric field gradients (18 atoms, 448 k-points): 1.8 min on 4 vCPUs (Intel Xeon).", "Our DFT code, r²SCAN single point (18 atoms, 448 k-points): 2.2 min on 4 vCPUs (Intel Xeon).", "Together these used 24 vCPU-minutes."]}}